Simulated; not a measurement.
{"formula": "La2WO6", "space_group": "P2_12_12_1", "property": "point defect", "of": {"defect": "O vacancy", "site": ["O", "4a", 0.1747, 0.3042, 0.2485]}, "method": {"name": "HSE06 supercell at one k-point, with the atoms held where r²SCAN left them after a search in PBEsol, and corrected for its size", "program": "VASP 6.6.1, with our DFT code for the band gap and the permittivities, and pydefect 0.10.1 for the correction", "known_error": "Seven anion vacancies' levels were 0.5 eV from measured ones on average."}, "notes": ["In such a compound of W, HSE06's gap may be too wide as well as too narrow, and the levels' depths err with it.", "The remaining notes are on the crystal's structure and ground state.", "In a wide-gap oxide of Ti, V, Nb, Ta, Mo or W, the gap in r²SCAN is typically 0 to 15% below the measured edge of absorption, by our tests."], "caution": "Some of these results are doubtful; see the notes after them.", "values": {"host_band_gap_eV": 4.75, "stable_charges": [2, 1, 0], "further_charges_may_be_stable": true, "transition_levels": [{"charges": "+2/+1", "above_valence_band_eV": 3.88, "below_conduction_band_eV": 0.87}, {"charges": "+1/0", "above_valence_band_eV": 4.13, "below_conduction_band_eV": 0.61}]}, "structure": {"cell": {"a": 7.517, "b": 10.39, "c": 12.809}, "sites": [["La", "4a", 0.02, 0.2229, 0.4131], ["La", "4a", 0.0676, 0.0844, 0.9154], ["La", "4a", 0.2367, 0.0476, 0.1739], ["La", "4a", 0.2387, 0.5544, 0.3657], ["W", "4a", 0.0353, 0.3778, 0.1308], ["W", "4a", 0.051, 0.7287, 0.819], ["O", "4a", 0.0011, 0.2928, 0.8162], ["O", "4a", 0.0227, 0.5576, 0.7701], ["O", "4a", 0.0256, 0.2033, 0.081], ["O", "4a", 0.0286, 0.9433, 0.0704], ["O", "4a", 0.0496, 0.5451, 0.2069], ["O", "4a", 0.0986, 0.9474, 0.4814], ["O", "4a", 0.1514, 0.2485, 0.6107], ["O", "4a", 0.1746, 0.6571, 0.9351], ["O", "4a", 0.1747, 0.3042, 0.2485], ["O", "4a", 0.1768, 0.8821, 0.8505], ["O", "4a", 0.1788, 0.8518, 0.2943], ["O", "4a", 0.2509, 0.5897, 0.5556]], "relaxed_in": "r²SCAN", "starting_structure": "a calculated one from the Materials Project"}, "ground_state": {"method": "r²SCAN", "program": "our DFT code", "energy_above_hull_meV_per_atom": 7, "magnetic_order": "none"}, "notes_on_the_results": {"notes": ["Charges from +2 to 0 were calculated, in a supercell of 144 atoms whose images lie 12.8 Å apart. There, at one mean-value k-point, away from Γ, VASP relaxed nine defect structures with PBEsol, and then, with r²SCAN, the best at each charge that the defect held. A relaxation stops, often at its first step in the second functional, once it is predicted to gain under 4 meV more in the first or 8 meV in the second, and that gain is counted. One that runs out of steps may have up to 50 meV left. The size correction (after Kumagai and Oba) uses a static permittivity of 28 to 48 by axis. Of three sites it is on the one that is lowest at a charge of +2, by 0.34 and 1.20 eV in PBEsol. Its other charges were started only there, and on another site its levels may differ. Of the twelve sites that O has, only three were calculated.", "VASP then ran HSE06 on three of the defect's structures and on the perfect cell, with the atoms held. Those are the states that were stable in r²SCAN or might become so, and the hybrid hasn't tested any other charge. The valence-band top is the perfect cell's highest level, moved by r²SCAN's step from its k-point to the true top, and the gap of 4.7 eV is HSE06's by our DFT code. These values leave out spin–orbit coupling, which narrows the ground state's gap by 0.09 eV.", "As the Fermi level rises through the gap, the defect's charge goes from +2 to +1, then 0. (+2/+1) lies 3.88 eV above the valence-band top and 0.87 eV below the conduction-band bottom. (+1/0) lies 4.13 eV above the valence-band top and 0.61 eV below the conduction-band bottom. No negative state was found to be stable in the gap.", "Counting from the valence-band top, the study from r²SCAN's energies, in the same gap, has (+2/+1) at 3.91 eV; (+1/0) at 4.05 eV.", "At a charge of +2, its 2 nearest W (at first 1.99 to 2.28 Å away) move by 0.1 to 0.3 Å outwards. At a charge of +1, with one unpaired electron and 76% of the atoms' spin on one W, its 2 nearest W (at first 1.99 to 2.28 Å away) move by 0.1 to 0.3 Å outwards. At a charge of 0, its 2 nearest W (at first 1.99 to 2.28 Å away) move by up to 0.2 Å outwards.", "No run was made at a negative charge, since the search stops where PBEsol shows no level of the defect's own for more electrons, so such a state isn't ruled out.", "The remaining notes are on the crystal's structure and ground state.", "The crystal lies 7 meV per atom above another structure of this formula, one from the Materials Project in space group P2_12_12_1 too but with its atoms arranged differently."]}, "run_times": {"this_property": ["Our DFT code, r²SCAN single point (72 atoms, 12 k-points): 78 s on 4 vCPUs (Intel Xeon Platinum 8259CL).", "Our DFT code, HSE06 single point with band energies (72 atoms, 4 k-points, bands at 5 k-points): 13 min on 32 vCPUs (AMD EPYC).", "Our DFT code, r²SCAN single point with band energies (72 atoms, 24 k-points, bands at 4 k-points): 2.6 min on 4 vCPUs (Intel Xeon 6975P-C).", "Our DFT code, r²SCAN DFPT Γ-point phonons, permittivity and Born charges with their ground state (72 atoms, 12 k-points, further k-points of its own for the field's response): 10 min on 16 vCPUs (AMD EPYC).", "pydefect, finite-size charge corrections, 10 runs: 2 to 4 s each on 4 vCPUs, summing to 30 s.", "Its runs, timed or not, include those on the perfect crystal, and the semilocal search for the defect's structures."]}}